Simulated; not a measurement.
{"formula": "Ca2Co5Si4", "space_group": "Fmmm", "property": "magnetic ground state among collinear orders", "method": {"name": "r²SCAN", "program": "dft", "known_error": "On metals of V to Ni other than oxides and halides in our tests, it told rightly whether a magnet has a net moment or is an antiferromagnet in 82 of 96, made strong magnets' net moments 14% too large on average, and gave moments to 13 of 22 that have no magnetic order. Its competing phases and elements may have used any of our builds. Put on one zero, their energies agreed within 0.13 meV per atom in nine of ten, but about one magnetic run in fifty ended in another state."}, "notes": ["The moments are spins alone, and a site's is that within a sphere whose radius is about 0.4 of its atom's shortest bond.", "A label such as Co2 counts that element's sites, in the structure's order.", "r²SCAN puts the magnetic metals Cr, Fe and Co too low in energy beside many of their compounds, so one that has been made can seem unstable, most of all where that element is among its competing phases.", "Plain r²SCAN's moments in the antiferromagnetic metals that we tested were about right where the measured ones are large, but 1 to 2 μB too high where those are about 2 μB or less. Plain r²SCAN also gives moments, small or large, to many metals that have no magnetic order."], "caution": "Some of these results are doubtful; see the notes after them.", "structure": {"cell": {"a": 5.427, "b": 9.532, "c": 12.526}, "sites": [["Ca", "8i", 0, 0, 0.3674], ["Co", "4a", 0, 0, 0], ["Co", "8e", 0.25, 0.25, 0], ["Co", "8f", 0.25, 0.25, 0.25], ["Si", "16m", 0, 0.1526, 0.1311]], "relaxed_in": "r²SCAN", "starting_structure": "a calculated one from the Alexandria database"}, "values": {"magnetic_order": "antiferromagnetic", "kind_of_order_is_decided_in_this_method": true, "net_moment_μB_per_formula_unit": 0.0, "site_moments_μB": {"Co2": [0.89, -0.89], "Co3": [0.69, -0.69]}, "list_of_orders": [{"order": "the ground state's order (spins opposed in all of the Co2–Co2 pairs at 2.71 Å and none at 6.26 Å)", "energy_meV_per_magnetic_atom": -8.9}, {"order": "parallel spins", "energy_meV_per_magnetic_atom": 0}, {"order": "spins opposed in none of the Co2–Co2 pairs at 2.71 Å and all at 6.26 Å (0.9 μB on only half of the Co)", "energy_meV_per_magnetic_atom": 13.2}]}, "ground_state": {"method": "r²SCAN", "program": "dft", "energy_above_hull_meV_per_atom": 83}, "notes_on_the_results": {"notes": ["By their coarse meshes of k-points, the list's energies can be several meV off.", "Spins are opposed in all of the Co2–Co2 pairs at 2.71 Å and in all of the Co3–Co3 pairs at 2.71 Å. The spins form alternating (100) layers, 2.7 Å apart.", "This is the lowest state found from 16 collinear starts. The list's distances and energies, per magnetic atom, are from rougher runs with fewer k-points, on one structure close to the final one. With the two compared states relaxed and with the full k-points, this state lies 7.6 meV per magnetic atom below the state whose large Co spins are parallel. The atoms that count as magnetic here are 4/5 of the Co.", "Parallel spins gain 19.9 meV per magnetic atom over the state without moments, to which they first led, when they are relaxed from the opposed order's symmetrised structure and larger moments. That shifts atoms by up to 0.05 Å, and the gain includes any tilts or other moves that come with it. The comparison of the orders is with that state."]}}